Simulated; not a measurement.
{"formula": "SrPd3Ga9", "space_group": "C2/m", "property": "optical response and colour of a metal", "method": {"name": "r²SCAN", "program": "dft", "known_error": "In our tests on 21 metals, its reflectance near 633 nm missed the measured one by 4 percentage points in the median, but by 19 to 28 in copper, TiN and AuAl₂, and in an earlier test by 38 in VN."}, "notes": ["The spectrum is that of independent particles, without local fields or spin–orbit coupling. The free electrons' damping isn't calculated, but taken as 0.1 eV. The transitions between bands are smeared by 0.1 eV, and their lifetimes, which would smooth peaks and dips, are left out.", "A reflectance is a flat surface's at normal incidence, and the colour is that of its mirror reflection in daylight. They and ε are means over polarisations. The film is free-standing and has that mean ε, and the sunlight is AM1.5G. The sphere is far smaller than the wavelength, and a value for a range is a mean over photon energy.", "The lowest plasmon is taken as the first energy at which ε₁ rises through zero with an ε₂ under 2, or under 5 if that zero is sharp. The strongest peak of energy loss can lie far higher. Over 8 eV ε₁ often grazes zero, so the plasmon can be many eV wide, and another zero could have counted. Its energy hasn't been tested against measurement."], "structure": {"cell": {"a": 5.475, "b": 12.702, "c": 6.896, "beta": 111.93}, "sites": [["Sr", "2a", 0, 0, 0], ["Pd", "2d", 0, 0.5, 0.5], ["Pd", "4e", 0.25, 0.25, 0], ["Ga", "2c", 0, 0, 0.5], ["Ga", "8j", 0.1025, 0.3899, 0.2148], ["Ga", "8j", 0.1797, 0.1797, 0.3479]], "relaxed_in": "r²SCAN", "starting_structure": "a calculated one from the Alexandria database"}, "values": {"unscreened_plasma_energy_of_free_electrons_eV": 4.45, "least_unscreened_plasma_energy_over_polarisations_eV": 4.2, "polarisation_of_plasmon_and_onset": "none, as they are those of the mean ε", "lowest_plasmon_eV": 13.96, "interband_onset_eV": null, "reflectance_percent": {"450 nm": 66, "550 nm": 69, "633 nm": 69, "650 nm": 69}, "permittivity_at_633_nm": {"ε1": -13, "ε2": 29}, "interband_ε2": {"0.5 eV": 123, "0.75 eV": 78, "1 eV": 58, "1.25 eV": 50, "1.5 eV": 41, "2 eV": 28, "3 eV": 13, "5 eV": 7.1}, "plasmonic_quality_−ε1/ε2_at_633_nm": 0.47, "colour_CIELAB": {"L*": 86, "a*": -1, "b*": 2, "C*": 2}, "sunlight_absorbed_by_an_opaque_piece_percent": 29, "daylight_through_a_10_nm_film_percent": 16, "width_of_hyperbolic_range_eV": 0.0, "absorption_of_a_small_sphere_in_water_um2_per_um3": {"400 to 700 nm": 12, "700 to 1350 nm": 3.0}, "mean_interband_ε2_from_800_to_2500_nm": 65}, "ground_state": {"method": "r²SCAN", "program": "dft", "energy_above_hull_meV_per_atom": 111, "magnetic_order": "none"}, "notes_on_the_results": {"notes": ["The free electrons' plasma energy is 4.45 eV (4.6 at 5° from c, 4.6 along b and 4.2 nearly perpendicular to the bc plane). With the transitions between bands, the lowest plasmon lies at 13.96 eV, where the mean ε₁ rises through zero and ε₂, with the free electrons' part, is 0.55.", "The mean ε₂ of the transitions between bands is already over 1 at 0.3 eV, the lowest energy that is looked at, so no onset is given. A clear window, in which it stays under 1 just above the plasmon, is looked for only where the plasmon lies under 5 eV.", "At 633 nm, depending on the polarisation, the reflectance runs from 64 to 74%, a contrast of 10 points.", "The absorption of a small sphere of it in water has no strong, clear peak between 0.5 and 5 eV, but rises to 73 μm² per μm³ by 5 eV. The sphere's plasmon needs ε₁ near −3.5 and a small ε₂.", "From 1.03 eV to 1.22 eV, ε₁ is negative for one polarisation and positive for another. But to count as hyperbolic it has to be larger in size than ε₂ in both, and no such range is 0.05 eV wide. Within that stretch it comes nearest at 1.12 eV, where ε is −29 + 64i along b and 1.4 + 49i at 9° from a."]}, "run_times": {"this_property": ["r²SCAN single point with independent-particle optics (13 atoms, 324 k-points, 178 bands, k·p interpolation between the k-points): 1.7 min on 16 vCPUs (Intel Xeon)."]}}